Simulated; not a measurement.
{"formula": "C10H22N4S2", "space_group": "P2_1/c", "property": "effective masses", "method": {"name": "r²SCAN+rVV10 without spin–orbit coupling or phonons, as the bare bands' conductivity masses, averaged over each edge's carriers at 300 K", "program": "The DFT code and BoltzTraP2 26.3.1"}, "notes": ["A carrier's mass is the harmonic mean over directions.", "The distance to the next band is the least at one k-point, among the states within 0.1 eV of the edge.", "Values are capped at 50 mₑ. A heavier mass is only rough, and the interpolation's noise can make it far too light.", "Coordinates of k are in the reciprocal axes of the conventional cell.", "The remaining notes are on the crystal's structure and ground state.", "In a crystal of molecules, the gap in r²SCAN+rVV10 was typically 35 to 45% narrower than by G₀W₀ in our tests."], "caution": "Some of these results are doubtful; see the notes after them.", "values": {"electron_mass_mₑ": 1.7, "electron_masses_by_direction_mₑ": {"along b": 1.3, "at 18° from c": 1.7, "at 18° from the normal to the bc plane": 2.6}, "electron_density_of_states_mass_mₑ": 2.5, "effective_density_of_conduction_states_at_300_K_per_cm3": 9.8e+19, "conduction_bottom_at": "near k = (0.29, 0, −0.03)", "distance_to_the_next_conduction_band_eV": 0.03, "hole_mass_mₑ": 5.1, "hole_masses_by_direction_mₑ": {"along c": 2.8, "along b": 4.5, "normal to the bc plane": "over 50"}, "hole_density_of_states_mass_mₑ": 5.9, "effective_density_of_valence_states_at_300_K_per_cm3": 3.6e+20, "valence_top_at": "Γ", "distance_to_the_next_valence_band_eV": 0.0}, "structure": {"cell": {"a": 8.872, "b": 7.723, "c": 12.696, "beta": 125.59}, "sites": [["C", "4e", 0.0398, 0.0799, 0.4902], ["C", "4e", 0.136, 0.537, 0.6997], ["C", "4e", 0.3083, 0.2473, 0.5503], ["C", "4e", 0.3228, 0.0736, 0.7168], ["C", "4e", 0.3268, 0.5671, 0.0461], ["H", "4e", -0.002, 0.198, 0.5139], ["H", "4e", 0.0011, 0.089, 0.3916], ["H", "4e", 0.2476, 0.253, 0.4471], ["H", "4e", 0.2538, 0.174, 0.7346], ["H", "4e", 0.2562, 0.1455, 0.0764], ["H", "4e", 0.2682, 0.5631, 0.9433], ["H", "4e", 0.2914, 0.6878, 0.0711], ["H", "4e", 0.2936, 0.5538, 0.2375], ["H", "4e", 0.4591, 0.2471, 0.6091], ["H", "4e", 0.4718, 0.0951, 0.7721], ["H", "4e", 0.4766, 0.5496, 0.1053], ["N", "4e", 0.2486, 0.0808, 0.5764], ["N", "4e", 0.2541, 0.6308, 0.7182], ["S", "4e", 0.0238, 0.5954, 0.3228]], "relaxed_in": "r²SCAN+rVV10", "starting_structure": "a measured one from the Crystallography Open Database"}, "ground_state": {"method": "r²SCAN+rVV10", "program": "dft", "energy_above_hull_meV_per_atom": 170, "magnetic_order": "none"}, "notes_on_the_results": {"notes": ["Holes, whose edge lies at Γ: 2.83 mₑ along c, 4.51 along b and 100 normal to the bc plane, with a harmonic mean of 5.12. Their density-of-states mass, with all bands and valleys, is 5.89 mₑ. At the edge's own wavevector, the next band lies 0.11 eV lower. Among the states within 0.1 eV of the edge, that vertical distance falls to zero.", "The remaining notes are on the crystal's structure and ground state.", "Its volume ends 5% smaller than in the measured structure from which it began. The calculation leaves out thermal and zero-point expansion."], "on_the_method": {"known_error": "We have no test on crystals of molecules or on bands as narrow as its holes', whose masses depend strongly on the functional, and whose real carriers often hop as small polarons."}}, "run_times": {"this_property": ["r²SCAN+rVV10 single point with band energies, 7 runs (76 atoms, 18 k-points): from 6 s (bands at 1 k-point) to 74 s (bands at 260 k-points) on 16 vCPUs, summing to 3.7 min.", "BoltzTraP2, band interpolation and Boltzmann transport (76 atoms, 11 bands, 482 irreducible k-points): 10 s on 4 vCPUs (AMD EPYC).", "Together these used 60 vCPU-minutes."]}}